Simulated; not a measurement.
{"formula": "TlNiO3", "space_group": "Pnma", "property": "a calculation that gave no result", "of": {"calculation": "magnetocrystalline anisotropy", "settings": {"functional": "r2SCAN", "self-consistent": false}}, "method": {"name": "magnetocrystalline anisotropy, for the crystal as relaxed in r²SCAN+U (U = 2.4 eV on Ni)", "program": "dft"}, "notes": ["The remaining notes are on the crystal's structure and ground state.", "The measured crystal that matches it was made under high pressure, and may be only metastable at normal pressure.", "r²SCAN+U can choose the wrong magnetic order, or give one to a crystal that really has none."], "caution": "The crystal's structure or ground state is in some doubt; see the notes after the results.", "structure": {"cell": {"a": 5.373, "b": 7.611, "c": 5.25}, "sites": [["Tl", "4c", 0.0494, 0.25, 0.4844], ["Ni", "4a", 0, 0, 0], ["O", "4c", 0.457, 0.25, 0.6043], ["O", "8d", 0.2055, 0.5568, 0.7031]], "relaxed_in": "r²SCAN+U (U = 2.4 eV on Ni)", "starting_structure": "a measured one from the Crystallography Open Database"}, "ground_state": {"method": "r²SCAN+U", "program": "dft", "energy_above_hull_meV_per_atom": 54, "magnetic_order": "ferromagnetic"}, "notes_on_the_results": {"notes": ["The anisotropy is not settled, since the spins' response to spin–orbit coupling could not be solved.", "The remaining notes are on the crystal's structure and ground state.", "Another structure of this formula, a measured one (COD 4002507) in space group P2_1/c, lies 5 meV per atom below the crystal.", "The crystal comes out as a metal with its U, which suits insulators: a U favours moments, and an order of charges or orbitals that would open a gap can be missed."]}, "run_times": {"this_calculation": ["r²SCAN single point with force-theorem magnetic anisotropy, stopped by an error (20 atoms, 245 k-points, spin-polarised): 65 s on 16 vCPUs (AMD EPYC)."]}}